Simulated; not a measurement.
{"formula": "Li2CdGeBr6", "space_group": "R3", "property": "electric field gradients and quadrupole couplings", "method": {"name": "r²SCAN+rVV10", "program": "dft", "known_error": "In our tests on 74 crystals, 83 quadrupole couplings of various elements lay typically 10% from the measured ones, and within 25% four times in five, though small ones can be far off."}, "notes": ["The gradients are for atoms at rest. Vzz is the tensor's principal value of largest size. A coupling is the size of eQVzz/h, for the isotope's tabulated quadrupole moment Q (Stone, IAEA, INDC(NDS)-0833, 2021). A site's number counts its element's sites in the structure's order.", "The remaining notes are on the crystal's structure and ground state.", "The gap of a halide in r²SCAN+rVV10 is typically 25 to 35% too narrow, by our tests."], "structure": {"cell": {"a": 6.845, "c": 18.909}, "sites": [["Li", "3a", 0, 0, 0], ["Li", "3a", 0, 0, 0.4999], ["Cd", "3a", 0, 0, 0.1906], ["Ge", "3a", 0, 0, 0.6892], ["Br", "9b", 0.0121, 0.3246, 0.5925], ["Br", "9b", 0.0123, 0.6908, 0.0936]], "relaxed_in": "r²SCAN+rVV10", "starting_structure": "a calculated one from the Alexandria database"}, "values": {"sites": {"Li1": {"Vzz_1e21_V_per_m2": 0.0}, "Li2": {"Vzz_1e21_V_per_m2": 0.006, "asymmetry": 0.0, "isotope": "7Li", "quadrupole_coupling_size_MHz": 0.0055, "highest_NQR_line_MHz": 0.0027}, "Cd": {"Vzz_1e21_V_per_m2": 0.94, "asymmetry": 0.0}, "Ge": {"Vzz_1e21_V_per_m2": 0.41, "asymmetry": 0.0, "isotope": "73Ge", "quadrupole_coupling_size_MHz": 1.93, "highest_NQR_line_MHz": 0.321}, "Br1": {"Vzz_1e21_V_per_m2": 19.0, "asymmetry": 0.51, "Vzz_axis": "at 67° to its shortest bond (to Li)", "isotope": "79Br", "quadrupole_coupling_size_MHz": 142, "highest_NQR_line_MHz": 74.0}, "Br2": {"Vzz_1e21_V_per_m2": 18.6, "asymmetry": 0.49, "Vzz_axis": "at 66° to its shortest bond (to Li)", "isotope": "79Br", "quadrupole_coupling_size_MHz": 139, "highest_NQR_line_MHz": 72.2}}}, "ground_state": {"method": "r²SCAN+rVV10", "program": "dft", "energy_above_hull_meV_per_atom": 33, "magnetic_order": "none"}, "notes_on_the_results": {"notes": ["By Löwdin's projections, Br1's p orbital along the axis of Vzz holds 1.75 electrons, and the two across it 1.90 each on average; Br2's p orbital along the axis of Vzz holds 1.72 electrons, and the two across it 1.91 each on average. These counts move charge from anions to cations, so they compare only between sites with like neighbours, and to about 0.03 electron. In our tests an imbalance of under 0.2 electron followed the gradient poorly.", "At Li1, Vzz is under 0.005 in size, and is counted as zero."]}, "run_times": {"this_property": ["r²SCAN+rVV10 single point with electric field gradients (10 atoms, 196 k-points): 39 s on 4 vCPUs (Intel Xeon).", "r²SCAN+rVV10 single point (10 atoms, 196 k-points): 62 s on 4 vCPUs (Intel Xeon).", "Together these used 6.7 vCPU-minutes."]}}